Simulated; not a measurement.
{"fragment": "Si2H6", "formula": "Si2H6", "covered_by": "Cl*, 10 in the cell, or 8.9 a nm²", "face": "Mo(110)", "about": "Part of a network of reactions for the thermal atomic layer deposition of Mo on itself. The slab was cut from the crystal at rev-vdW-DF2's lattice (a = 3.149 Å), and is 6.7 Å thick, with its lowest 50% of atoms held. In rev-vdW-DF2's tests of this slab with Cl, CO and an adatom, a finer k-mesh than the energies' moved an energy of adsorption by up to 0.03 eV (1.5%), a wider cell (where the site was the same) by 0.02 eV (0.8%), and more held layers by 0.02 eV (0.9%), where the percentages are of those energies' mean size. ", "method": "Plane-wave PAW DFT in our DFT code. rev-vdW-DF2 made the structures and vibrations, from starts that learned potentials proposed, and r²SCAN+rVV10, optB88-vdW and RPBE are single points on those structures. optB88-vdW is close kin to rev-vdW-DF2, so their agreement shows little. RPBE has no dispersion, so it binds large fragments too weakly, to the slab and to each other. A star marks what is adsorbed. Energies are electronic, with no zero-point energy unless they say so. PET-MAD ran with D3 dispersion. The slab is Mo64, with its lowest 32 atoms held, in a cell of 1.12 nm² by 27.5 Å, with a dipole correction. Its k-mesh is 2×2 shifted for structures and 3×3 for energies, which are extrapolated from a Gaussian smearing of 0.2 eV. Each energy had a search for lower electronic states. rev-vdW-DF2's also tested for a magnet, and the other methods have spin only where it found one. In a bond or a structure the slab's atoms are marked (s) and the layer's (l), and z is from the slab's highest atom under the layer alone. Atoms count as bonded within 1.22 times the sum of their covalent radii plus 0.1 Å, and hollows of different stacking aren't told apart. Wavenumbers are with the slab held still, so by the reduced mass the stretch of a bond to one of its atoms is too low, by up to about half where that atom is much the lighter. The layer is held still too, so the stretch of a heavy atom's bond to one of its light atoms can be several times too low. The layer's copies are spectators, and whatever the equation names is added to them. Every structure has that same count, which stay whole on the slab but are arranged anew, and its energy is taken against the layer alone, as its own search arranged it, which needn't be the lowest way. What is added can squeeze the spectators into the rest of a small cell, which can cost more than on a wide face at this coverage. Only a metal atom that is added, bare or in a complex, may bond to spectators, and not if one of its ligands is their like. Any other bond to one counts as another species, and so as another step. Whether such a layer would form, or last at a process's temperature, isn't tested here.", "the_layer_alone_in_rev-vdW-DF2": {"copies_by_their_bonds": {"Cl to 3 Mo": 10}}, "known_errors": ["Against 9 binding energies of H, O and small molecules on Ru, Rh and Ir, derived from measurements, the mean absolute error was 0.33 eV (29% of the mean size) in rev-vdW-DF2, 0.49 (43%) in r²SCAN+rVV10, 0.33 (29%) in optB88-vdW and 0.29 (25%) in RPBE. In rev-vdW-DF2, all of them were too strong. RPBE's error is mostly that of NH₃ and two alkanes, which it binds too weakly or not at all. In rev-vdW-DF2, 7 differences between them of over 0.2 eV (0.61 on average) were 25% off, and 100% had the right sign. So rev-vdW-DF2 missed our pass mark (0.2 eV and 25%, with differences under 50% off and 85% right in sign). Trends between faces are barely tested. No measured case had a halogen, a precursor or a large ligand, or was on Mo or a compound.", "That check is of clean faces. Among spectators only two values were checked, water's binding among O on Ru and CO's barrier to burning among O on Rh (with 0.44 of a layer, against the measured 0.5), and the mean absolute error was 0.18 eV (20% of the mean size) in rev-vdW-DF2, 0.33 (37%) in r²SCAN+rVV10, 0.18 (21%) in optB88-vdW and 0.27 (30%) in RPBE. These are too few for a pass.", "A lower arrangement may exist. A fragment that is no step's reactant has seldom had such a start.", "Of 161 random states and tops on covered faces, a search twice as long from another seed found one lower by over 0.1 eV for 29 (18%), by 1.12 eV at most, and only a higher one for 25. It found one for 1 of the 2 that had none.", "In 14 random cases with no spin in the narrower cells, VASP's r²SCAN+rVV10 gave the saddles' heights over their two ends within 0.008 eV of this program's on average (1.0% of their mean size), and 0.04 eV at worst."], "search": "The learned potential PET-MAD relaxed 56 starts, and then 32 changes to the lowest. The starts brought the free molecule down onto the layer or into a hole in it, so a lower form may lie behind a barrier. Another learned potential relaxed the lowest again. DFT relaxed 5 of the proposed structures.", "reaction": "Si2H6(g) → Si2H6*", "its_energy_eV": {"covered": {"rev-vdW-DF2": -0.3, "r²SCAN+rVV10": -0.32, "optB88-vdW": -0.41, "RPBE": 0.19, "range": "0.60 eV, 197% of their mean size (0.11 eV without RPBE)", "signs": "differ, but only by RPBE's"}}, "in_rev-vdW-DF2": {"bonded": "it lies clear of the slab", "bonds_to_the_slab_Å": "none, and the nearest contact is 4.10 Å", "own_bonds_Å": {"Si1–H2": 1.5, "Si1–H3": 1.49, "Si1–H4": 1.49, "Si1–Si5": 2.35, "Si5–H6": 1.49, "Si5–H7": 1.49, "Si5–H8": 1.49}, "bader_charge_e": 0.01, "bader_charges_e": {"Si1": 1.93, "H2": -0.65, "H3": -0.65, "H4": -0.64, "Si5": 1.95, "H6": -0.64, "H7": -0.65, "H8": -0.65}, "work_function_eV": {"the_layer_alone": 4.63, "with_it": 4.64}, "wavenumbers_cm-1": "31 39 49 60 86 116 168 362 380 417 607 611 809 886 909 913 926 926 2140 2146 2151 2152 2159 2163", "to_the_nearest_spectators_Å": ["H6–Cl(l) 3.21", "H4–Cl(l) 3.27", "H4–Cl(l) 3.66"], "structure_Å": "Si1 0.00 0.00 4.81; H2 1.23 0.84 4.71; H3 -0.80 0.47 5.98; H4 -0.81 0.20 3.57; Si5 0.57 -2.26 5.10; H6 1.52 -2.72 4.05; H7 1.22 -2.44 6.44; H8 -0.66 -3.11 5.05; Cl(l) 2.53 -4.75 1.77; Cl(l) -3.40 -0.58 1.73; Cl(l) -2.77 2.66 1.71"}, "notes": ["On the clean face it relaxed to SiH3SiH2* + H*."], "doubts": ["Some of these results are doubtful; see the notes after them."], "notes_on_the_results": {"doubts": ["In rev-vdW-DF2 1 of 5 starts of Si2H6* didn't stay as they were. The lowest of those became SiH3SiH2* + H*, 0.31 eV above the given state, which may be short-lived."]}, "run_times": ["a search for a fragment's layers with the learned potential PET-MAD (80 atoms): 1,005 s on 16 vCPUs (AMD EPYC).", "anneals by molecular dynamics, and relaxations with a learned potential, and not DFT (74 atoms): 76 s on one shared H100.", "relaxations with a learned potential, and not DFT, 2 runs (74 to 82 atoms): 2 to 3 s each on one shared H100.", "rev-vdW-DF2 relaxation of a slab in our DFT code, 10 runs (74 to 82 atoms): 46 to 321 s each on 16 vCPUs (AMD EPYC).", "rev-vdW-DF2 single point on a slab in our DFT code, with a search for lower electronic states, 7 runs (74 to 82 atoms): 24 to 706 s each on 16 vCPUs (AMD EPYC).", "a search for a fragment's poses with the learned potential PET-MAD (72 atoms): 119 s on 16 vCPUs (AMD EPYC).", "a search for a fragment's poses among spectators with the learned potential PET-MAD (82 atoms): 369 s on 16 vCPUs (AMD EPYC).", "r²SCAN+rVV10 single point on a slab in our DFT code, with a search for lower electronic states, 4 runs (74 to 82 atoms): 152 to 324 s each on 16 vCPUs (AMD EPYC).", "optB88-vdW single point on a slab in our DFT code, with a search for lower electronic states, 4 runs (74 to 82 atoms): 42 to 82 s each on 16 vCPUs (AMD EPYC).", "RPBE single point on a slab in our DFT code, with a search for lower electronic states, 4 runs (74 to 82 atoms): 33 to 69 s each on 16 vCPUs (AMD EPYC).", "rev-vdW-DF2 force constants of an adsorbate by finite differences in our DFT code, 2 runs (82 atoms): 462 to 657 s each on 16 vCPUs (AMD EPYC).", "rev-vdW-DF2 relaxation with a molecule's height held in our DFT code, with the learned potential PET-MAD choosing the steps, 2 runs (82 atoms): 153 to 159 s each on 16 vCPUs (AMD EPYC)."]}